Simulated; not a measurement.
{"formula": "Sc5W2C7", "space_group": "Cmmm", "property": "optical response and colour of a metal", "method": {"name": "r²SCAN", "program": "dft", "known_error": "In our tests on 21 metals, its reflectance near 633 nm missed the measured one by 4 percentage points in the median, but by 19 to 28 in copper, TiN and AuAl₂, and in an earlier test by 38 in VN."}, "notes": ["The spectrum is that of independent particles, without local fields or spin–orbit coupling. The free electrons' damping isn't calculated, but taken as 0.1 eV. The transitions between bands are smeared by 0.1 eV, and their lifetimes, which would smooth peaks and dips, are left out.", "A reflectance is a flat surface's at normal incidence, and the colour is that of its mirror reflection in daylight. They and ε are means over polarisations. The film is free-standing and has that mean ε, and the sunlight is AM1.5G. The sphere is far smaller than the wavelength, and a value for a range is a mean over photon energy. The dip is the lowest clear local minimum from 390 to 750 nm, and its place is only rough.", "The lowest plasmon is taken as the first energy at which ε₁ rises through zero with an ε₂ under 2, or under 5 if that zero is sharp. The strongest peak of energy loss can lie far higher. Over 8 eV ε₁ often grazes zero, so the plasmon can be many eV wide, and another zero could have counted. Its energy hasn't been tested against measurement."], "structure": {"cell": {"a": 7.89, "b": 13.839, "c": 3.219}, "sites": [["Sc", "2a", 0, 0, 0], ["Sc", "8q", 0.2086, 0.3722, 0.5], ["W", "4i", 0, 0.2133, 0], ["C", "2b", 0.5, 0, 0], ["C", "4e", 0.25, 0.25, 0], ["C", "4g", 0.3298, 0, 0], ["C", "4j", 0, 0.1177, 0.5]], "relaxed_in": "r²SCAN", "starting_structure": "a calculated one from the Open Quantum Materials Database"}, "values": {"unscreened_plasma_energy_of_free_electrons_eV": 2.59, "least_unscreened_plasma_energy_over_polarisations_eV": 1.35, "polarisation_of_plasmon_and_onset": "along c", "lowest_plasmon_eV": 14.37, "interband_onset_eV": null, "reflectance_percent": {"450 nm": 44, "550 nm": 42, "633 nm": 40, "650 nm": 39}, "permittivity_at_633_nm": {"ε1": 8.6, "ε2": 13}, "dip_in_reflectance": {"wavelength_nm": 670, "reflectance_percent": 39}, "interband_ε2": {"0.5 eV": 20, "0.75 eV": 17, "1 eV": 17, "1.25 eV": 15, "1.5 eV": 18, "2 eV": 13, "3 eV": 12, "5 eV": 8.3}, "colour_CIELAB": {"L*": 71, "a*": -1, "b*": -2, "C*": 2}, "sunlight_absorbed_by_an_opaque_piece_percent": 55, "daylight_through_a_10_nm_film_percent": 30, "width_of_hyperbolic_range_eV": 0.13, "absorption_of_a_small_sphere_in_water_um2_per_um3": {"400 to 700 nm": 12, "700 to 1350 nm": 6.1}, "mean_interband_ε2_from_800_to_2500_nm": 17}, "ground_state": {"method": "r²SCAN", "program": "dft", "energy_above_hull_meV_per_atom": 0, "magnetic_order": "none"}, "notes_on_the_results": {"notes": ["The free electrons' plasma energy is 2.59 eV (3.0 along a, 1.3 along b and 3.1 along c). The plasmon is given for light polarised along c, where the crystal conducts best. That polarisation's ε₁ first rises through zero at 0.73 eV, but with an ε₂ of 14 that is too damped to count as a plasmon. The lowest zero that is sharp, or has little loss, is the plasmon at 14.37 eV.", "Up to 8 eV, the mean ε₂ of the transitions between bands has local peaks of 19 at 1.4 eV and 15 at 2.6 eV. For light polarised along c, the ε₂ of the transitions between bands is already over 1 at 0.3 eV, the lowest energy that is looked at, so no onset is given. A clear window, in which it stays under 1 just above the plasmon, is looked for only where the plasmon lies under 5 eV.", "At 633 nm, by axis, ε is 7.5 + 19i along a, 11 + 12i along b and 7.5 + 7.5i along c. Depending on the polarisation, it reflects 48% along a, 40% along b and 32% along c, a contrast of 16 points.", "The absorption of a small sphere of it in water has no strong, clear peak between 0.5 and 5 eV, but rises to 46 μm² per μm³ by 5 eV. The sphere's plasmon needs ε₁ near −3.5 and a small ε₂.", "From 0.35 eV to 0.48 eV the crystal is hyperbolic: ε₁ is negative for one polarisation and positive for another, and in both larger in size than ε₂. The loss matters least at 0.39 eV, where ε is −27 + 54i along a, 19 + 12i along b and −41 + 28i along c. Its lower end is set by the positive ε₁, and just beyond it ε is 14 + 15i along b. Its upper end is set by the negative ε₁, and just beyond it ε is −19 + 20i along c."]}, "run_times": {"this_property": ["r²SCAN single point with independent-particle optics (14 atoms, 336 k-points, 84-point k-mesh for the optics, 147 bands, k·p interpolation between the k-points): 80 s on 4 vCPUs (AMD EPYC)."]}}